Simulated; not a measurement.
{"fragment": "F", "formula": "F", "covered_by": "F*, 16 in the cell, or 14.6 a nm²", "face": "Ir(211)", "about": "Part of a network of reactions for the thermal atomic layer deposition of Ir on itself. The slab was cut from the crystal at rev-vdW-DF2's lattice (a = 3.859 Å), and is 8.5 Å thick, with its lowest 50% of atoms held. It has (111) terraces three atoms wide, between (100) steps. In rev-vdW-DF2's tests of this slab with Cl, CO and an adatom, a finer k-mesh than the energies' moved an energy of adsorption by up to 0.008 eV (0.4%), a wider cell (where the site was the same) by 0.009 eV (0.5%), and more held layers by 0.02 eV (1.2%), where the percentages are of those energies' mean size.", "method": "Plane-wave PAW DFT in our DFT code. rev-vdW-DF2 made the structures and vibrations, from starts that learned potentials proposed, and r²SCAN+rVV10, optB88-vdW and RPBE are single points on those structures. optB88-vdW is close kin to rev-vdW-DF2, so their agreement shows little. RPBE has no dispersion, so it binds large fragments too weakly, to the slab and to each other. A star marks what is adsorbed. Energies are electronic, with no zero-point energy unless they say so. PET-MAD ran with D3 dispersion. The slab is Ir72, with its lowest 36 atoms held, in a cell of 1.09 nm² by 22.5 Å, with a dipole correction. Its k-mesh is 2×2 shifted for structures and 3×3 shifted for energies, which are extrapolated from a Gaussian smearing of 0.2 eV. Each energy had a search for lower electronic states. rev-vdW-DF2's also tested for a magnet, and the other methods have spin only where it found one. In a bond or a structure the slab's atoms are marked (s) and the layer's (l), and z is from the slab's highest atom under the layer alone. Atoms count as bonded within 1.22 times the sum of their covalent radii plus 0.1 Å, and hollows of different stacking aren't told apart. Wavenumbers are with the slab held still, so by the reduced mass the stretch of a bond to one of its atoms is too low, by up to about half where that atom is much the lighter. The layer is held still too, so the stretch of a heavy atom's bond to one of its light atoms can be several times too low. The layer's copies are spectators, and whatever the equation names is added to them. Every structure has that same count, which stay whole on the slab but are arranged anew, and its energy is taken against the layer alone, as its own search arranged it, which needn't be the lowest way. What is added can squeeze the spectators into the rest of a small cell, which can cost more than on a wide face at this coverage. Only a metal atom that is added, bare or in a complex, may bond to spectators, and not if one of its ligands is their like. Any other bond to one counts as another species, and so as another step. Whether such a layer would form, or last at a process's temperature, isn't tested here.", "the_layer_alone_in_rev-vdW-DF2": {"copies_by_their_bonds": {"F to 2 Ir": 10, "F to 1 Ir": 6}}, "known_errors": ["Against 9 binding energies of H, O and small molecules on Ru, Rh and Ir, derived from measurements, the mean absolute error was 0.33 eV (29% of the mean size) in rev-vdW-DF2, 0.49 (43%) in r²SCAN+rVV10, 0.33 (29%) in optB88-vdW and 0.29 (25%) in RPBE. In rev-vdW-DF2, all of them were too strong. RPBE's error is mostly that of NH₃ and two alkanes, which it binds too weakly or not at all. In rev-vdW-DF2, 7 differences between them of over 0.2 eV (0.61 on average) were 25% off, and 100% had the right sign. So rev-vdW-DF2 missed our pass mark (0.2 eV and 25%, with differences under 50% off and 85% right in sign). Trends between faces are barely tested. No measured case had a halogen, a precursor or a large ligand, or was on Mo or a compound.", "That check is of clean faces. Among spectators only two values were checked, water's binding among O on Ru and CO's barrier to burning among O on Rh (with 0.44 of a layer, against the measured 0.5), and the mean absolute error was 0.18 eV (20% of the mean size) in rev-vdW-DF2, 0.33 (37%) in r²SCAN+rVV10, 0.18 (21%) in optB88-vdW and 0.27 (30%) in RPBE. These are too few for a pass.", "A lower arrangement may exist. A fragment that is no step's reactant has seldom had such a start.", "Of 161 random states and tops on covered faces, a search twice as long from another seed found one lower by over 0.1 eV for 29 (18%), by 1.12 eV at most, and only a higher one for 25. It found one for 1 of the 2 that had none.", "In 14 random cases with no spin in the narrower cells, VASP's r²SCAN+rVV10 gave the saddles' heights over their two ends within 0.008 eV of this program's on average (1.0% of their mean size), and 0.04 eV at worst."], "search": "The learned potential PET-MAD relaxed 68 starts, and then 32 changes to the lowest. Another learned potential relaxed the lowest again. DFT relaxed 6 of the proposed structures.", "reaction": "F(g) → F*", "its_energy_eV": {"covered": {"rev-vdW-DF2": -2.83, "r²SCAN+rVV10": -2.84, "optB88-vdW": -2.76, "RPBE": -2.01, "range": "0.83 eV, 32% of their mean size (0.08 eV without RPBE)", "signs": "agree"}, "clean": {"rev-vdW-DF2": -4.25, "r²SCAN+rVV10": -4.19, "optB88-vdW": -4.22, "RPBE": -3.79}}, "rise_from_the_clean_face_eV": {"rev-vdW-DF2": 1.42, "r²SCAN+rVV10": 1.35, "optB88-vdW": 1.46, "RPBE": 1.77, "range": "0.42 eV, 28% of their mean size (0.11 eV without RPBE)", "signs": "agree"}, "in_rev-vdW-DF2": {"bonded": "F to 1 Ir", "bonded_on_the_clean_face": "F to 2 Ir", "bonds_to_the_slab_Å": {"F1–Ir(s)": [1.92]}, "bader_charge_e": -0.47, "work_function_eV": {"the_layer_alone": 7.88, "with_it": 7.95}, "wavenumbers_cm-1": "194 206 553", "to_the_nearest_spectators_Å": ["F1–F(l) 2.58", "F1–F(l) 2.60", "F1–F(l) 2.67"], "structure_Å": "F1 0.00 0.00 1.01; Ir(s) 0.33 0.36 -0.84; F(l) -2.39 -0.81 0.46; F(l) -0.30 -2.52 0.46; F(l) -2.07 1.69 1.01"}, "run_times": ["a search for a fragment's layers with the learned potential PET-MAD (98 atoms): 3,313 s on 16 vCPUs (AMD EPYC).", "anneals by molecular dynamics, and relaxations with a learned potential, and not DFT (88 atoms): 56 s on one shared H100.", "relaxations with a learned potential, and not DFT, 2 runs (88 to 89 atoms): 1 to 2 s each on one shared H100.", "rev-vdW-DF2 relaxation of a slab in our DFT code, 11 runs (88 to 89 atoms): 53 to 128 s each on 16 vCPUs (AMD EPYC, Intel Xeon).", "rev-vdW-DF2 single point on a slab in our DFT code, with a search for lower electronic states, 5 runs (88 to 89 atoms): 28 to 853 s each on 16 vCPUs (AMD EPYC, Intel Xeon).", "a search for a fragment's poses with the learned potential PET-MAD (73 atoms): 86 s on 16 vCPUs (Intel Xeon).", "a search for a fragment's poses among spectators with the learned potential PET-MAD (89 atoms): 279 s on 16 vCPUs (AMD EPYC).", "r²SCAN+rVV10 single point on a slab in our DFT code, with a search for lower electronic states, 2 runs (88 to 89 atoms): 162 to 272 s each on 16 vCPUs (AMD EPYC).", "optB88-vdW single point on a slab in our DFT code, with a search for lower electronic states, 2 runs (88 to 89 atoms): 47 to 50 s each on 16 vCPUs (AMD EPYC).", "RPBE single point on a slab in our DFT code, with a search for lower electronic states, 2 runs (88 to 89 atoms): 38 to 56 s each on 16 vCPUs (AMD EPYC).", "rev-vdW-DF2 force constants of an adsorbate by finite differences in our DFT code (89 atoms): 80 s on 16 vCPUs (AMD EPYC)."]}